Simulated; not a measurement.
{"material": "ZrO2 with Al on 3.12% of the cation sites and Cl on 1.56% of the anion sites, stress-free", "wanted": "its permittivity, stiffness and piezoelectric constants", "series": ["ZrO2 with 1 Al on cation sites and 1 X on anion sites, in a cell of 32 formula units, stress-free: the element X changes", "Fluorite oxides with 1 Al on cation sites and 1 Cl on anion sites, in a cell of 32 formula units, stress-free: the host changes", "ZrO2 with 1 X on cation sites and 1 Cl on anion sites, in a cell of 32 formula units, stress-free: the element X changes", "ZrO2 with n Al on cation sites and n Cl on anion sites, in a cell of 32 formula units, stress-free: the number n changes"], "method": "Plane-wave PAW DFT in our DFT code, at 0 K, in a neutral periodic cell of 32 formula units, Zr31AlO63Cl, with a smooth cutoff centred at 570 eV (510 in HSE06). Structures were searched with the learned potential PET-MAD, and relaxed on the forces of r²SCAN+rVV10. The cations are in one fixed quasi-random arrangement. Vacancies and guest anions are on the lowest sites that a search of each stress-free phase found. The search for the tetragonal phase leans against forms in which Hf and Zr lose their eighth bond, so such a form can lie lower. The cell's edges are relaxed and its angles held, but for the monoclinic one. Values in r²SCAN, PBEsol, LDA and HSE06 are each relaxed again in that functional, on its own lattice. Gaps are between the last filled and the first empty level on four k-points that include Γ, after a search for lower electronic states. Optical permittivities and Born charges are by perturbation theory, on k-points that our DFT code refines. The ions' harmonic response, the stiffness and the Berry phases are by finite differences on the k-point (¼, ¼, ¼), and in HSE06 on those four points.", "definitions": "Permittivities are relative and at fixed strain, stiffnesses are at fixed field, and piezoelectric constants are the proper ones. All are those of one domain, with no part from moving walls, hopping defects or a change of phase. Axes 1, 2 and 3 are x, y and z, which lie along or near each cell's a, b and c. In the polar phase a is the long axis, and c points along the polarisation as counted from the fluorite structure. The tetragonal phase has a cell like the fluorite's, and its fourfold axis is that of its largest shift, which is usually a. d33f is along c, with the plane across it clamped. A mean is a third of the trace. The effective polar frequency is that at which one vibration with all the Born charges' strength would give the ions' part of the permittivity. The shifts are means along axis 3, for a field or a strain along it, and linearity is tested only there. Coordinations are Hoppe's effective ones.", "known_errors": ["Mean errors of r²SCAN+rVV10 against measurements at room temperature, with marks that were set beforehand: monoclinic and polar fluorites' static permittivity, 17% on 4 values (mark 25%); bulk yttria-stabilised zirconia's static permittivity, 21% on 4 values (mark 20%) and 44% on 1 change with doping, which misses; doped tetragonal and cubic films' static permittivity, 41% on 6 values (mark 25%), which misses; yttria-stabilised zirconia's optical permittivity, 9% on 1 value (mark 10%).", "For HfO2 and its alloys alone, the sizes were off by these amounts: static permittivity −31 to +145% (8 values).", "For ZrO2 and its alloys alone, the sizes were off by these amounts: static permittivity −11 to +27% (6 values); optical permittivity +9% (1 value).", "Laboratories differ by up to about half on these permittivities. Stiffnesses, piezoelectric constants, strained films and uncompensated vacancies weren't checked against measurements.", "Against denser k-meshes, in one or two doped cells, the semilocal permittivities, stiffnesses and e33 moved by 0.2% at most, and the shears' e by under 2%, but the one k-point splits tetragonal HfO2's two equal principal values by up to 6%.", "In 16 polar cells VASP, along our DFT code's patterns of shifts, differed on average by 2.9% in the ions' part of ε33, 3.7% in e33 and 0.6% in C33.", "In 3 doped hafnias, the standard deviation between two or three quasi-random arrangements was 0 to 2% in the monoclinic phase's mean static permittivity, 1 to 5% in the polar one's, 18 to 39% in the tetragonal one's and 7 to 43% in e33.", "In 5 doped zirconias, the standard deviation between two or three quasi-random arrangements was 0 to 1% in the monoclinic phase's mean static permittivity, 1 to 10% in the polar one's, 2 to 7% in the tetragonal one's and 3 to 32% in e33."], "phases": {"polar orthorhombic (Pca2₁)": {"mean_static_permittivity": {"r²SCAN+rVV10": 25.4, "r²SCAN": 26.3, "PBEsol": 26.7, "LDA": 24.9, "HSE06": 25.3}, "static_permittivity_11_22_33": {"r²SCAN+rVV10": [20.8, 27.1, 28.3], "r²SCAN": [21.2, 28.4, 29.4], "PBEsol": [22.0, 29.1, 29.1], "LDA": [20.8, 26.8, 27.0], "HSE06": [20.5, 27.2, 28.3]}, "mean_optical_permittivity": {"r²SCAN+rVV10": 5.01, "r²SCAN": 4.99, "PBEsol": 5.47, "LDA": 5.46, "HSE06": 4.65}, "e33_C_per_m2": {"r²SCAN+rVV10": -1.82, "r²SCAN": -1.68, "PBEsol": -1.74, "LDA": -1.93, "HSE06": -1.64}, "e31_C_per_m2": {"r²SCAN+rVV10": -2.04, "r²SCAN": -2.36, "PBEsol": -1.93, "LDA": -1.48, "HSE06": -2.5}, "e32_C_per_m2": {"r²SCAN+rVV10": -2.08, "r²SCAN": -2.08, "PBEsol": -1.98, "LDA": -1.9, "HSE06": -2.0}, "e15_C_per_m2": {"r²SCAN+rVV10": -0.33, "r²SCAN": -0.4, "PBEsol": -0.33, "LDA": -0.24, "HSE06": -0.44}, "e24_C_per_m2": {"r²SCAN+rVV10": 0.68, "r²SCAN": 0.66, "PBEsol": 0.73, "LDA": 0.75, "HSE06": 0.55}, "d33_pm_per_V": {"r²SCAN+rVV10": -2.9, "r²SCAN": -2.2, "PBEsol": -2.8, "LDA": -3.7, "HSE06": -2.1}, "d31_pm_per_V": {"r²SCAN+rVV10": -4.0, "r²SCAN": -6.0, "PBEsol": -3.8, "LDA": -1.6, "HSE06": -6.9}, "d32_pm_per_V": {"r²SCAN+rVV10": -3.2, "r²SCAN": -3.0, "PBEsol": -3.2, "LDA": -3.1, "HSE06": -2.5}, "d15_pm_per_V": {"r²SCAN+rVV10": -4.3, "r²SCAN": -5.8, "PBEsol": -4.5, "LDA": -2.8, "HSE06": -6.6}, "d24_pm_per_V": {"r²SCAN+rVV10": 7.9, "r²SCAN": 8.0, "PBEsol": 9.2, "LDA": 8.8, "HSE06": 6.3}, "d33f_pm_per_V": {"r²SCAN+rVV10": -4.97, "r²SCAN": -4.56, "PBEsol": -4.9, "LDA": -5.27, "HSE06": -4.32}, "C11_C22_C33_GPa": {"r²SCAN+rVV10": [339, 378, 370], "r²SCAN": [311, 376, 373], "PBEsol": [331, 365, 357], "LDA": [374, 384, 368], "HSE06": [302, 390, 386]}, "C23_C13_C12_GPa": {"r²SCAN+rVV10": [123, 96, 131], "r²SCAN": [123, 86, 119], "PBEsol": [122, 98, 131], "LDA": [129, 117, 153], "HSE06": [126, 80, 116]}, "C44_C55_C66_GPa": {"r²SCAN+rVV10": [85, 78, 115], "r²SCAN": [83, 69, 108], "PBEsol": [80, 73, 110], "LDA": [85, 84, 121], "HSE06": [86, 66, 108]}, "Hill_bulk_and_shear_moduli_GPa": {"r²SCAN+rVV10": [198, 103], "r²SCAN": [189, 98], "PBEsol": [194, 97], "LDA": [213, 105], "HSE06": [188, 99]}, "gap_eV": {"r²SCAN+rVV10": 4.37, "r²SCAN": 4.38, "PBEsol": 3.84, "LDA": 3.84, "HSE06": 5.51}, "lattice_constants_A": {"r²SCAN+rVV10": [5.295, 5.063, 5.09], "r²SCAN": [5.314, 5.074, 5.105], "PBEsol": [5.28, 5.053, 5.078], "LDA": [5.233, 5.018, 5.038], "HSE06": [5.299, 5.058, 5.091]}, "what_explains_them_in_r²SCAN+rVV10": {"volume_per_cation_site_A3": 34.11, "density_g_per_cm3": 5.93, "by_element": {"Al": {"coordination": 5.3, "bond_A": 1.924, "bader_charge_e": 2.58, "mean_born_charge_e": 3.33, "shift_against_O_pm_per_MV_per_cm": 0.63, "shift_against_O_pm_per_percent_of_strain": -0.81}, "Zr": {"coordination": 6.6, "bond_A": 2.144, "bader_charge_e": 2.69, "mean_born_charge_e": 5.36, "shift_against_O_pm_per_MV_per_cm": 0.97, "shift_against_O_pm_per_percent_of_strain": -1.29}, "O": {"coordination": 3.3, "bond_A": 2.134, "bader_charge_e": -1.35, "mean_born_charge_e": -2.67}, "Cl": {"coordination": 2.6, "bond_A": 2.396, "bader_charge_e": -0.77, "mean_born_charge_e": -1.14, "shift_against_O_pm_per_MV_per_cm": -0.71, "shift_against_O_pm_per_percent_of_strain": 1.36}}, "largest_shear_stress_that_the_held_shape_leaves_GPa": 0.9, "anions'_mean_polar_shift_A": 0.264, "vacancies'_and_guest_anions'_sites": [{"what": "Cl", "bonded_sites": ["Al", "Zr", "Zr"], "nearest_dopant_A": 2.0}], "effective_polar_frequency_per_cm": 300, "ions'_part_of_the_permittivity_33": {"linear": 23.3, "between fields of ±1 MV/cm": 23.3}, "with_the_ions_clamped": {"e33_C_per_m2": 0.62, "C33_GPa": 421}, "ions'_part_of_e33_C_per_m2": {"linear": -2.44, "between strains of ±0.5%": -2.45}}}, "tetragonal (P4₂/nmc)": {"mean_static_permittivity": {"r²SCAN+rVV10": 47.9, "r²SCAN": 56.1, "PBEsol": 50.8, "LDA": 38.5, "HSE06": 53.0}, "static_permittivity's_principal_values": {"r²SCAN+rVV10": [18.3, 62.5, 62.9], "r²SCAN": [18.2, 73.6, 76.4], "PBEsol": [19.7, 65.3, 67.5], "LDA": [20.6, 46.8, 48.1], "HSE06": [18.6, 66.8, 73.6]}, "mean_optical_permittivity": {"r²SCAN+rVV10": 5.05, "r²SCAN": 5.02, "PBEsol": 5.53, "LDA": 5.54, "HSE06": 4.69}, "Hill_bulk_and_shear_moduli_GPa": {"r²SCAN+rVV10": [184, 65]}, "gap_eV": {"r²SCAN+rVV10": 4.42, "r²SCAN": 4.44, "PBEsol": 3.84, "LDA": 3.82, "HSE06": 5.56}, "lattice_constants_A": {"r²SCAN+rVV10": [5.224, 5.091, 5.091], "r²SCAN": [5.251, 5.102, 5.102], "PBEsol": [5.198, 5.079, 5.079], "LDA": [5.126, 5.042, 5.042], "HSE06": [5.228, 5.086, 5.086]}, "share_of_Hf_and_Zr_with_eight_bonds_of_those_that_vacancies_allow": {"r²SCAN+rVV10": 1.0, "r²SCAN": 1.0, "PBEsol": 1.0, "LDA": 1.0, "HSE06": 1.0}, "what_explains_them_in_r²SCAN+rVV10": {"volume_per_cation_site_A3": 33.85, "density_g_per_cm3": 5.976, "by_element": {"Al": {"coordination": 4.1, "bond_A": 1.809, "bader_charge_e": 2.57, "mean_born_charge_e": 3.07, "shift_against_O_pm_per_MV_per_cm": 0.89}, "Zr": {"coordination": 6.5, "bond_A": 2.15, "bader_charge_e": 2.69, "mean_born_charge_e": 5.42, "shift_against_O_pm_per_MV_per_cm": 2.37}, "O": {"coordination": 3.2, "bond_A": 2.133, "bader_charge_e": -1.35, "mean_born_charge_e": -2.7}, "Cl": {"coordination": 3.4, "bond_A": 2.494, "bader_charge_e": -0.76, "mean_born_charge_e": -1.19, "shift_against_O_pm_per_MV_per_cm": 0.41}}, "largest_shear_stress_that_the_held_shape_leaves_GPa": 0.2, "anions'_mean_tetragonal_shift_along_a_b_c_A": [0.28, 0.04, 0.04], "vacancies'_and_guest_anions'_sites": [{"what": "Cl", "bonded_sites": ["Al", "Zr", "Zr", "Zr"], "nearest_dopant_A": 2.1}], "effective_polar_frequency_per_cm": 208, "ions'_part_of_the_permittivity_33": {"linear": 57.5, "between fields of ±1 MV/cm": 57.3}}}, "monoclinic (P2₁/c)": {"mean_static_permittivity": {"r²SCAN+rVV10": 19.6, "r²SCAN": 19.9, "PBEsol": 20.4, "LDA": 19.3, "HSE06": 19.2}, "static_permittivity's_principal_values": {"r²SCAN+rVV10": [16.3, 20.5, 21.9], "r²SCAN": [16.7, 20.7, 22.3], "PBEsol": [17.0, 21.3, 23.0], "LDA": [16.0, 20.2, 21.8], "HSE06": [16.4, 19.8, 21.3]}, "mean_optical_permittivity": {"r²SCAN+rVV10": 4.85, "r²SCAN": 4.81, "PBEsol": 5.26, "LDA": 5.26, "HSE06": 4.48}, "Hill_bulk_and_shear_moduli_GPa": {"r²SCAN+rVV10": [172, 85]}, "gap_eV": {"r²SCAN+rVV10": 4.11, "r²SCAN": 4.19, "PBEsol": 3.58, "LDA": 3.56, "HSE06": 5.34}, "lattice_constants_A": {"r²SCAN+rVV10": [5.328, 5.141, 5.215], "r²SCAN": [5.367, 5.163, 5.205], "PBEsol": [5.322, 5.136, 5.199], "LDA": [5.261, 5.093, 5.174], "HSE06": [5.354, 5.156, 5.181]}, "what_explains_them_in_r²SCAN+rVV10": {"angles_deg": [90.0, 90.0, 99.1], "volume_per_cation_site_A3": 35.26, "density_g_per_cm3": 5.737, "by_element": {"Al": {"coordination": 5.0, "bond_A": 1.914, "bader_charge_e": 2.59, "mean_born_charge_e": 3.37, "shift_against_O_pm_per_MV_per_cm": 0.49}, "Zr": {"coordination": 6.6, "bond_A": 2.14, "bader_charge_e": 2.68, "mean_born_charge_e": 5.28, "shift_against_O_pm_per_MV_per_cm": 0.58}, "O": {"coordination": 3.4, "bond_A": 2.133, "bader_charge_e": -1.35, "mean_born_charge_e": -2.64}, "Cl": {"coordination": 2.8, "bond_A": 2.42, "bader_charge_e": -0.76, "mean_born_charge_e": -1.15, "shift_against_O_pm_per_MV_per_cm": -0.14}}, "largest_shear_stress_that_the_held_shape_leaves_GPa": 1.2, "vacancies'_and_guest_anions'_sites": [{"what": "Cl", "bonded_sites": ["Al", "Zr", "Zr"], "nearest_dopant_A": 2.0}], "effective_polar_frequency_per_cm": 347, "ions'_part_of_the_permittivity_33": {"linear": 15.6, "between fields of ±1 MV/cm": 15.6}}}}, "changes": {"from": "ZrO2, stress-free", "the polar phase's mean static permittivity": {"r²SCAN+rVV10": 0.4, "r²SCAN": 0.5, "PBEsol": 0.3, "LDA": 0.4, "HSE06": 0.5, "methods_agree_on_the_sign": "yes"}, "the polar phase's e33, in C/m²": {"r²SCAN+rVV10": -0.16, "r²SCAN": -0.2, "PBEsol": -0.18, "LDA": -0.15, "HSE06": -0.23, "methods_agree_on_the_sign": "yes"}, "the polar phase's d33 with its plane clamped, in pm/V": {"r²SCAN+rVV10": -0.54, "r²SCAN": -0.66, "PBEsol": -0.61, "LDA": -0.51, "HSE06": -0.76, "methods_agree_on_the_sign": "yes"}, "the tetragonal phase's mean static permittivity": {"r²SCAN+rVV10": -0.8, "r²SCAN": -0.7, "PBEsol": -0.7, "LDA": -1.7, "HSE06": 0.7, "methods_agree_on_the_sign": "no"}, "the monoclinic phase's mean static permittivity": {"r²SCAN+rVV10": -0.2, "r²SCAN": -0.2, "PBEsol": -0.2, "LDA": -0.2, "HSE06": 0.0, "methods_agree_on_the_sign": "too close to tell"}}, "r²SCAN+rVV10_structure_of_the_polar_phase": {"cell_A": [[10.591, 0.0, 0.0], [0.0, 10.125, 0.0], [0.0, 0.0, 10.18]], "fractional_positions": {"Al": "0.9456 0.9698 0.9660", "Zr": "0.9843 0.9922 0.5012; 0.0123 0.7591 0.7542; 0.0184 0.7605 0.2472; 0.9870 0.4864 0.0037; 0.9849 0.4963 0.5058; 0.0158 0.2544 0.7530; 0.0146 0.2664 0.2691; 0.7595 0.9942 0.7439; 0.7714 0.9930 0.2420; 0.7347 0.7533 0.0002; 0.7366 0.7591 0.4976; 0.7669 0.4894 0.7531; 0.7671 0.4923 0.2519; 0.7360 0.2545 0.0012; 0.7345 0.2586 0.5006; 0.4873 0.9915 0.9999; 0.4850 0.9905 0.5001; 0.5140 0.7575 0.7488; 0.5171 0.7603 0.2515; 0.4897 0.4938 0.0010; 0.4853 0.4928 0.4994; 0.5166 0.2593 0.7488; 0.5178 0.2577 0.2508; 0.2634 0.9936 0.7523; 0.2675 0.9921 0.2524; 0.2346 0.7574 0.0016; 0.2333 0.7602 0.5035; 0.2644 0.4959 0.7495; 0.2659 0.4944 0.2510; 0.2515 0.2641 0.9959; 0.2369 0.2592 0.5038", "O": "0.8531 0.8543 0.8665; 0.8842 0.8557 0.6203; 0.8658 0.8571 0.3674; 0.8975 0.8588 0.1110; 0.9323 0.5896 0.8266; 0.8174 0.5923 0.5749; 0.9342 0.5913 0.3241; 0.8189 0.5883 0.0735; 0.8677 0.3520 0.8778; 0.8856 0.3561 0.6281; 0.8664 0.3593 0.3803; 0.8886 0.3512 0.1301; 0.9319 0.0828 0.8151; 0.8149 0.0907 0.5684; 0.9322 0.0951 0.3248; 0.8127 0.0786 0.0527; 0.6103 0.8915 0.8725; 0.6338 0.8923 0.6218; 0.6167 0.8950 0.3733; 0.6410 0.8892 0.1240; 0.6803 0.6550 0.8230; 0.5679 0.6597 0.5699; 0.6841 0.6581 0.3217; 0.5694 0.6579 0.0737; 0.6173 0.3921 0.8756; 0.6358 0.3941 0.6250; 0.6161 0.3926 0.3756; 0.6388 0.3928 0.1254; 0.6823 0.1604 0.8184; 0.5680 0.1586 0.5705; 0.6876 0.1603 0.3158; 0.5690 0.1582 0.0723; 0.3590 0.8608 0.8760; 0.3842 0.8575 0.6262; 0.3655 0.8564 0.3762; 0.3952 0.8595 0.1246; 0.4317 0.5944 0.8240; 0.3187 0.5928 0.5733; 0.4344 0.5912 0.3211; 0.3192 0.5897 0.0726; 0.3698 0.3611 0.8720; 0.3859 0.3580 0.6242; 0.3649 0.3573 0.3740; 0.3915 0.3583 0.1230; 0.4324 0.0951 0.8238; 0.3179 0.0909 0.5736; 0.4356 0.0919 0.3240; 0.3218 0.0949 0.0747; 0.0943 0.8894 0.8928; 0.1334 0.8946 0.6330; 0.1147 0.8942 0.3815; 0.1568 0.8696 0.1431; 0.1811 0.6614 0.8203; 0.0684 0.6602 0.5765; 0.1833 0.6560 0.3297; 0.0719 0.6462 0.0779; 0.1186 0.3927 0.8792; 0.1351 0.3934 0.6291; 0.1172 0.3978 0.3821; 0.1398 0.3780 0.1297; 0.1870 0.1629 0.8183; 0.0663 0.1605 0.5712; 0.1827 0.1597 0.3267", "Cl": "0.0620 0.1242 0.0677"}}, "run_times": ["one phase's search with PET-MAD, and its r²SCAN+rVV10 relaxations in our DFT code, 6 runs (96 atoms): 325 to 1,448 s each on 8 vCPUs (AMD EPYC, Intel Xeon).", "r²SCAN+rVV10 relaxations and responses to fields and strains, for 3 phases, in our DFT code (96 atoms): 4,881 s on 16 vCPUs (Intel Xeon).", "the phases relaxed again in r²SCAN, in our DFT code, with steps from PET-MAD (96 atoms): 282 s on 8 vCPUs (Intel Xeon).", "r²SCAN relaxations and responses to fields and strains, for 3 phases, in our DFT code (96 atoms): 2,137 s on 16 vCPUs (Intel Xeon).", "the phases relaxed again in PBEsol, in our DFT code, with steps from PET-MAD (96 atoms): 225 s on 8 vCPUs (AMD EPYC).", "PBEsol relaxations and responses to fields and strains, for 3 phases, in our DFT code (96 atoms): 1,421 s on 16 vCPUs (Intel Xeon).", "the phases relaxed again in LDA, in our DFT code, with steps from PET-MAD (96 atoms): 182 s on 8 vCPUs (Intel Xeon).", "LDA relaxations and responses to fields and strains, for 3 phases, in our DFT code (96 atoms): 803 s on 16 vCPUs (AMD EPYC).", "HSE06 relaxations and responses to fields and strains, for 3 phases, in our DFT code (96 atoms): 361 s on one H100."]}